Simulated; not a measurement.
{"formula": "Mn4InSnC2", "space_group": "P-6m2", "property": "plasma frequency and Fermi velocity", "method": {"name": "r²SCAN", "program": "The DFT code and BoltzTraP2 26.3.1", "known_error": "In our tests on 28 metals, its plasma frequencies missed the measured ones by 13% in the median and were mostly too high, most of all in the magnets Fe and FeSn, at 1.7 and 2.6 times the measured."}, "notes": ["BoltzTraP2 interpolated the bands from 507 irreducible k-points. The sums over the Fermi surface are at 300 K, without spin–orbit coupling. The plasma frequency is Drude's, unscreened. All electrons are taken to have one mean free path λ, which isn't calculated. Correlations that make electrons heavier are left out.", "These are the figures of the magnetic order that is given, and can change much with that order.", "The remaining notes are on the crystal's structure and ground state.", "r²SCAN puts grey tin, the reference for Sn, about 0.1 eV per atom too far below white tin, the metal (against the real difference in Mehl et al., arXiv:2010.07168). So a metal's formation energy can be about 0.1 eV too high for each Sn atom, as our fit to measured intermetallics also finds, with a wide scatter. That changes its energy above the hull only where elemental Sn is a competing phase.", "r²SCAN can give a metal moments that are too large, or that the real one lacks, and can choose the wrong order."], "values": {"plasma_frequency_eV": 3.2, "rms_fermi_velocity_1e5_m_per_s": 3.78, "resistivity_times_mean_free_path_1e-16_ohm_m2": 21.5, "lowest_plasma_frequency_eV": 1.26, "highest_plasma_frequency_eV": 3.81, "resistivity_times_mean_free_path_along_best_axis_1e-16_ohm_m2": 15.6, "resistivity_times_mean_free_path_along_worst_axis_1e-16_ohm_m2": 90.4}, "structure": {"cell": {"a": 3.055, "c": 13.087}, "sites": [["Mn", "2g", 0, 0, 0.322], ["Mn", "2h", "1/3", "2/3", 0.1733], ["In", "1a", 0, 0, 0], ["Sn", "1d", "1/3", "2/3", 0.5], ["C", "2i", "2/3", "1/3", 0.2462]], "relaxed_in": "r²SCAN", "starting_structure": "a calculated one from the Open Quantum Materials Database"}, "ground_state": {"method": "r²SCAN", "program": "dft", "energy_above_hull_meV_per_atom": 95, "magnetic_order": "antiferromagnetic"}, "notes_on_the_results": {"notes": ["The plasma frequency is 3.81 eV in the ab plane and 1.26 along c, with a root mean square of 3.20. On their own k-mesh, these sums have 0.36 states per eV and atom at the Fermi level.", "The resistivity times λ is 15.6 × 10⁻¹⁶ Ω m² in the ab plane and 90.4 along c, with a harmonic mean of 21.5."]}, "run_times": {"this_property": ["r²SCAN single point with band energies, 7 runs (16 atoms, 512 k-points, spin-polarised): from 13 s (bands at 54 k-points) to 3.3 min (bands at 320 k-points) on 16 vCPUs, summing to 13 min.", "BoltzTraP2, band interpolation and Boltzmann transport, 4 runs (16 atoms, 22 bands): from 10 s (54 irreducible k-points) to 20 s (507 irreducible k-points) on 4 vCPUs (AMD EPYC), summing to 62 s.", "Together these used 3.4 vCPU-hours."]}}